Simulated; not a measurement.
{"formula": "LiMn2SnO6", "space_group": "P1", "property": "electric field gradients and quadrupole couplings", "method": {"name": "r²SCAN+U (U = 1.7 eV on Mn)", "program": "dft", "known_error": "In our tests on 74 crystals, none a known magnet or with a U, 83 quadrupole couplings lay typically 10% from the measured ones, but small ones can be far off, and in four salts with nearly degenerate d orbitals Fe's Mössbauer splittings were mostly 1.6 to 3 times too large."}, "notes": ["The gradients are for atoms at rest. Vzz is the tensor's principal value of largest size. A coupling is the size of eQVzz/h, for the isotope's tabulated quadrupole moment Q (Stone, IAEA, INDC(NDS)-0833, 2021). A site's number counts its element's sites in the structure's order.", "Spin–orbit coupling is left out, which can move the gradients at and beside Sn. In our tests it moved some heavy elements' by next to nothing, and Bi's in Bi₂Se₃ by over half.", "The gradients are those of the magnetic state, whose order, uneven filling of the orbitals or slight distortion can give a site a gradient or an asymmetry that the structure's symmetry forbids. Where it makes a site's atoms differ, the largest is given. An NQR line leaves out the hyperfine field of that order, which would split it.", "The remaining notes are on the crystal's structure and ground state.", "In our tests on oxides, the gap in r²SCAN with a U missed measured ones by 0.5 eV on average, and was about as often too wide as too narrow.", "r²SCAN+U can choose the wrong magnetic order, or give one to a crystal that really has none."], "caution": "Some of these results are doubtful; see the notes after them.", "values": {"sites": {"Li": {"Vzz_1e21_V_per_m2": 0.092, "asymmetry": 0.9, "isotope": "7Li", "quadrupole_coupling_size_MHz": 0.089, "highest_NQR_line_MHz": 0.05}, "Mn1": {"Vzz_1e21_V_per_m2": -3.41, "asymmetry": 0.11, "Vzz_axis": "towards a neighbouring O", "isotope": "55Mn", "quadrupole_coupling_size_MHz": 27.2, "highest_NQR_line_MHz": 8.15}, "Mn2": {"Vzz_1e21_V_per_m2": -4.02, "asymmetry": 0.35, "Vzz_axis": "towards a neighbouring O", "isotope": "55Mn", "quadrupole_coupling_size_MHz": 32.1, "highest_NQR_line_MHz": 9.41}, "Sn": {"Vzz_1e21_V_per_m2": 7.95, "asymmetry": 0.18}, "O1": {"Vzz_1e21_V_per_m2": -8.98, "asymmetry": 0.14, "isotope": "17O", "quadrupole_coupling_size_MHz": 5.56, "highest_NQR_line_MHz": 1.66}, "O2": {"Vzz_1e21_V_per_m2": 7.68, "asymmetry": 0.95, "isotope": "17O", "quadrupole_coupling_size_MHz": 4.75, "highest_NQR_line_MHz": 1.27}, "O3": {"Vzz_1e21_V_per_m2": -9.65, "asymmetry": 0.17, "isotope": "17O", "quadrupole_coupling_size_MHz": 5.97, "highest_NQR_line_MHz": 1.78}, "O4": {"Vzz_1e21_V_per_m2": 7.89, "asymmetry": 0.53, "isotope": "17O", "quadrupole_coupling_size_MHz": 4.88, "highest_NQR_line_MHz": 1.4}, "O5": {"Vzz_1e21_V_per_m2": -9.3, "asymmetry": 0.15, "isotope": "17O", "quadrupole_coupling_size_MHz": 5.76, "highest_NQR_line_MHz": 1.72}, "O6": {"Vzz_1e21_V_per_m2": 7.01, "asymmetry": 0.74, "isotope": "17O", "quadrupole_coupling_size_MHz": 4.34, "highest_NQR_line_MHz": 1.2}}}, "structure": {"cell": {"a": 5.007, "b": 5.11, "c": 5.308, "alpha": 63.53, "beta": 89.67, "gamma": 61.4}, "sites": [["Li", "1a", 0, 0, 0], ["Mn", "1a", 0.214, 0.5643, 0.6328], ["Mn", "1a", 0.7266, 0.5464, 0.1449], ["Sn", "1a", 0.5128, 0.9713, 0.5292], ["O", "1a", 0.1144, 0.0374, 0.3626], ["O", "1a", 0.3202, 0.11, 0.8312], ["O", "1a", 0.4495, 0.446, 0.3611], ["O", "1a", 0.5753, 0.4864, 0.844], ["O", "1a", 0.8365, 0.7229, 0.3559], ["O", "1a", 0.9357, 0.722, 0.8474]], "relaxed_in": "r²SCAN+U (U = 1.7 eV on Mn)", "starting_structure": "a calculated one from the Alexandria database"}, "ground_state": {"method": "r²SCAN+U", "program": "dft", "energy_above_hull_meV_per_atom": 106, "magnetic_order": "ferromagnetic"}, "notes_on_the_results": {"notes": ["By Löwdin's projections, Mn1's d orbitals hold 4.96 electrons, and dxy + dx²−y² − (dxz + dyz)/2 − dz² is −0.06, with z along the axis of Vzz; Mn2's d orbitals hold 5.00 electrons, and dxy + dx²−y² − (dxz + dyz)/2 − dz² is −0.37, with z along the axis of Vzz. These counts move charge from anions to cations, so they compare only between sites with like neighbours, and to about 0.03 electron. A positive imbalance makes Vzz more positive, but uneven p orbitals, which aren't counted, often outweigh it.", "Where the asymmetry is near 1, Vzz's sign and axis say little.", "The remaining notes are on the crystal's structure and ground state.", "The gap depends on the magnetic order: on the k-points of the final runs in r²SCAN+U, an order with opposed spins at +9.9 meV per Mn has a gap of about 0.6 eV, where the given order has none.", "The electrons with a U may settle in several states, and this is the lowest that a search found in this cell."]}, "run_times": {"this_property": ["r²SCAN+U single point with electric field gradients, 2 runs (10 atoms, spin-polarised): 2.4 min (3,840 k-points) and 5.2 min (2,028 k-points) on 16 vCPUs.", "r²SCAN+U single point (10 atoms, 10×10×10 k-mesh, spin-polarised): 1.9 min on 16 vCPUs (Intel Xeon).", "Together these used 2.5 vCPU-hours."]}}